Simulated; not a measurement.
{"formula": "Tb2O2Te", "space_group": "I4/mmm", "property": "Seebeck coefficient against doping and temperature", "of": {"carriers": "electrons"}, "method": {"name": "Boltzmann equation at a constant relaxation time, on r²SCAN's bands with spin–orbit coupling", "program": "VASP 6.6.1 and BoltzTraP2 26.3.1", "known_error": "In our only tests with gaps over 1 eV in r²SCAN, on three oxides and TiCoSb, whose gaps reach 2.2 eV, it fell short of all 14 measured coefficients, typically by a third."}, "notes": ["The bands are VASP's, with its own PAW files, since our DFT code can't give spin–orbit coupling with the PAW files that we made to hold 4f in the core. So their gap without the coupling can differ from the ground state's.", "BoltzTraP2 interpolated the bands from 409 k-points that symmetry leaves distinct, and misses further points near the edges by about 1 meV.", "Each mass is that of one parabolic band with as many electrons and the same conductivity or Seebeck coefficient.", "While one sign of carrier conducts, the coefficient depends on how the relaxation time changes with energy, and not on its length. The second set of values has scattering in proportion to the density of states, which in doped crystals missed measurements by more, nearly always falling short, and sometimes had the wrong sign.", "The highest power factor is sought among the dopings of 10¹⁷ to 10²¹ per cm³ that give the coefficient the carriers' own sign, and leave the Fermi level within 0.5 eV of the gap.", "Doping only moves the Fermi level in the static crystal's bands, which is crude at 10²¹ per cm³. Phonon drag and polarons are left out, and whether the crystal can be so doped or so heated isn't calculated.", "The remaining notes are on the crystal's structure and ground state.", "Tb is calculated as trivalent, with its 4f electrons held in the core, so their moment and levels are left out. Its PAW file is pslibrary's, regenerated with an added f projector that was set by agreement with VASP.", "Tb's filled 4f level can really lie above the anions' bands, and narrow the gap greatly.", "The gap in r²SCAN is typically 20 to 30% too narrow, by our tests.", "The ground state's values with spin–orbit coupling are our DFT code's without it, plus the changes that VASP finds in r²SCAN, since our DFT code can't add it with our PAW files that hold 4f electrons in the core."], "caution": "Some of these results are doubtful; see the notes after them.", "structure": {"cell": {"a": 3.932, "c": 12.508}, "sites": [["Tb", "4e", 0, 0, 0.3377], ["O", "4d", 0, 0.5, 0.25], ["Te", "2a", 0, 0, 0]], "relaxed_in": "r²SCAN", "starting_structure": "a measured one from the Crystallography Open Database"}, "values": {"net_doping_per_cm3": [1e+18, 1e+19, 1e+20, 1e+21], "seebeck_coefficient_microvolt_per_K": {"300 K": [-646, -448, -249, -62], "600 K": [-702, -504, -305, -106], "900 K": [-724, -534, -336, -135]}, "seebeck_coefficient_with_scattering_by_density_of_states_microvolt_per_K": {"300 K": [-652, -454, -256, -69], "600 K": [-713, -514, -316, -115], "900 K": [-738, -546, -347, -144]}, "seebeck_coefficient_by_axis_microvolt_per_K": {"a": {"300 K": [-646, -448, -249, -62], "600 K": [-702, -504, -305, -106], "900 K": [-724, -534, -336, -135]}, "c": {"300 K": [-627, -429, -234, -56], "600 K": [-688, -490, -292, -93], "900 K": [-659, -518, -320, -117]}}, "conductivity_over_relaxation_time_1e18_per_ohm_m_s": {"300 K": [0.015, 0.15, 1.5, 17], "600 K": [0.016, 0.16, 1.6, 18], "900 K": [0.017, 0.17, 1.7, 18]}, "conductivity_over_relaxation_time_by_axis_1e18_per_ohm_m_s": {"a": {"300 K": [0.022, 0.22, 2.2, 26], "600 K": [0.024, 0.24, 2.4, 27], "900 K": [0.026, 0.25, 2.6, 27]}, "c": {"300 K": [0.00025, 0.0025, 0.024, 0.24], "600 K": [0.00024, 0.0024, 0.024, 0.24], "900 K": [0.00024, 0.0024, 0.023, 0.23]}}, "undoped_seebeck_coefficient_microvolt_per_K": {"900 K": 534}, "undoped_seebeck_coefficient_with_scattering_by_density_of_states_microvolt_per_K": {"900 K": 369}, "undoped_seebeck_coefficient_by_axis_microvolt_per_K": {"a": {"900 K": 525}, "c": {"900 K": 911}}, "undoped_conductivity_over_relaxation_time_1e18_per_ohm_m_s": {"900 K": 0.0027}, "undoped_conductivity_over_relaxation_time_by_axis_1e18_per_ohm_m_s": {"a": {"900 K": 0.004}, "c": {"900 K": 0.00019}}, "undoped_carriers_of_each_sign_per_cm3": {"900 K": 3.8e+16}, "fermi_level_above_the_conduction_band_bottom_eV": {"300 K": [-0.14, -0.08, -0.01, 0.12], "600 K": [-0.31, -0.19, -0.07, 0.12], "900 K": [-0.5, -0.32, -0.14, 0.11]}, "conductivity_mass_in_electron_masses": {"300 K": [1.9, 1.9, 1.9, 1.6], "600 K": [1.8, 1.7, 1.7, 1.6], "900 K": [1.7, 1.7, 1.6, 1.5]}, "seebeck_mass_in_electron_masses": {"300 K": [3.3, 3.3, 3.1, 2.1], "600 K": [2.5, 2.5, 2.5, 1.9], "900 K": [2.1, 2.1, 2.1, 1.8]}, "highest_power_factor_over_relaxation_time_1e10_W_per_m_K2_s": {"300 K": 11, "600 K": 23, "900 K": 34}, "doping_at_that_power_factor_per_cm3": {"300 K": 3e+20, "600 K": 5e+20, "900 K": 7e+20}, "seebeck_coefficient_at_that_power_factor_microvolt_per_K": {"300 K": -164, "600 K": -165, "900 K": -168}, "gap_of_these_bands_eV": 1.5}, "ground_state": {"method": "r²SCAN", "program": "our DFT code", "energy_above_hull_meV_per_atom": 0, "magnetic_order_without_4f_moments": "none"}, "notes_on_the_results": {"notes": ["The bands have a gap of 1.50 eV, against a gap of 1.53 eV without spin–orbit coupling. The 4f electrons of Tb are held in the core. That leaves out their moments, which would scatter the carriers, and their levels, which may lie in the gap and trap them.", "Within 0.3 eV of their bottom, the conduction bands have minima at the zone-boundary point k = (0.5, 0.5, 0) (one valley). Here k is in the reciprocal axes of the conventional cell. Valleys with a barrier of under 15 meV between them count as one.", "The undoped values hang on the gap, and the coefficient above all on the assumption that electrons and holes have the same relaxation time. At 900 K they hold only for a perfect crystal, since a real one's defects can outnumber so few carriers. At 300 and 600 K the gap is too wide for the sums to give them.", "The values without an axis are for grains of all orientations side by side. It can conduct under 5% as well along c as it does at best, so the coefficient there is of little use."]}, "run_times": {"this_property": ["VASP, r²SCAN single point, 2 runs (5 atoms): 14 s (75 k-points, light settings) and 26 s (243 k-points) on 4 vCPUs (AMD EPYC).", "VASP, r²SCAN single point with band energies (5 atoms, 100 k-points, bands at 82 k-points): 82 s on 4 vCPUs (AMD EPYC).", "VASP, r²SCAN+SOC single point with band energies, 3 runs (5 atoms, 100 k-points): from 3.9 min (bands at 48 k-points) to 19 min (bands at 248 k-points) on 4 vCPUs (AMD EPYC), summing to 33 min.", "BoltzTraP2, band interpolation and Boltzmann transport (5 atoms, 3 bands, 409 irreducible k-points): 5 s on 4 vCPUs (AMD EPYC).", "BoltzTraP2, band interpolation and search for valleys (5 atoms, 3 bands, 409 irreducible k-points): 4 s on 4 vCPUs (AMD EPYC).", "Together these used 2.4 vCPU-hours."]}}